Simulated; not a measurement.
{"formula": "V5S8", "space_group": "C2/m", "property": "barrier to an ion's migration", "of": {"ion": "S", "charge": -2, "mechanism": "vacancy", "path": "the easiest"}, "method": {"name": "r²SCAN in a supercell, on paths from nudged elastic bands in the learned potential PET-OMat", "program": "The DFT code, with UPET 0.3.1 and ASE 3.30 for the paths", "known_error": "For doubly charged ions in magnets we have compared only two barriers with measurements, and r²SCAN+U was within the measured range for Co in CoO, and 0.4 eV above it for Ni in NiO, where half of that came from a saddle that ended in a higher electronic state."}, "notes": ["The barrier is the least energy, above the lowest form of one isolated vacancy, at which the hops that were found join into an endless path. The energy to make the vacancy, its binding to other defects, and zero-point motion are left out.", "The potential's own figures and the size corrections come from structures that the learned potential PET-OMat relaxed and DFT didn't. The potential was trained on PBE, and has no notion of charge.", "Each energy has its own size correction, for the strain between the defect and its periodic copies, which the potential finds in a cell of 312 atoms. By a sum over point charges, the charge's interaction with its copies makes the barrier too high by about 0.4 eV divided by the static permittivity, which wasn't calculated.", "An element's sites are numbered in the order in which the structure lists them.", "The search follows a limited number of forms and hops, and can miss a lower path.", "Fixed settings of the search for hops, unless a run says otherwise: BFGS relaxes the defect's forms to 0.015 eV/Å or for 150 steps, whichever comes first. Each hop is first relaxed halfway along, in up to 5 of the roomiest ways past the atoms in between. Only hops that may bear on a barrier, and a few more, get a band, by one of those ways. Another way gets one only if its middle lies below that band's top, so a lower way can be missed. A band starts with 5 to 9 images between its ends, and has springs of 1 eV/Å² and the improved tangent. FIRE moves it to 0.3 eV/Å or for 25 steps, and then, with its top image climbing and looser limits for the others, to 0.04 eV/Å or for 80 steps. A band that passes a resting place is split there. A top image that hasn't settled is then moved on its own, by BFGS. A hop is given up if its ends relax to other places, if over 0.12 eV/Å is left on its top image, or if an atom jumps over 2.2 Å between images. In a larger cell BFGS relaxes each form and saddle to 0.01 eV/Å or for 110 steps, with a saddle kept from moving along its unstable mode, or along its band if none is found. It counts as lost there if its fastest atom's distance to one of its 4 nearest neighbours changes by over 0.3 Å. Any band still running 120 minutes into the search is stopped, and so is any relaxation at 180 minutes.", "Fixed settings of the denser bands in PET-OMat: up to 12 hops that still have no saddle, and may decide the easiest path or the barrier that was asked for, get such bands from two starts, and keep the lower. Those have 7 to 35 images between their ends, whatever number the run has set, and springs of 5 eV/Å². FIRE moves them whole for up to 250 steps, and only then do their top images climb, by BFGS. They are given up 220 minutes into the search, and in this potential the search's other two limits on time are 180 minutes longer than usual.", "Fixed settings of DFT's correction of a hop: it takes up to 10 quasi-Newton steps, which start from the potential's force constants and move no atom over 0.2 Å. They end once the next is predicted to change the energy by under 0.02 eV, or 0.06 after the last that is allowed, and that change is added. A saddle whose first forces reach 0.15 eV/Å (rms) is also tested by a step off it, if any step is left.", "The remaining notes are on the crystal's structure and ground state.", "r²SCAN can choose the wrong magnetic order, or give one to a crystal that really has none."], "caution": "Some of these results are doubtful; see the notes after them.", "values": {"barrier_eV": 1.36, "path_crosses_the_crystal": "along b", "hops_calculated_in_DFT": [{"between": "S2 and S1", "length_Å": 3.44, "saddle_above_the_lowest_form_eV": 1.36}, {"between": "S2 and S3", "length_Å": 3.3, "direction": "along ⟨112⟩", "saddle_above_the_lowest_form_eV": 1.38}, {"between": "S1 and S1", "length_Å": 3.16, "direction": "in the ac plane", "saddle_above_the_lowest_form_eV": 1.38}, {"between": "S2 and S2", "length_Å": 3.56, "direction": "in the ac plane", "saddle_above_the_lowest_form_eV": 1.51}], "energy_above_the_lowest_form_eV": {"S2": 0.0, "S1": 0.02, "S3": 0.12}, "neighbours_of_the_moving_ion": {"at_the_limiting_saddle": "2 V at 2.25 to 2.36 Å and 4 S at 2.86 to 3.21 Å", "nearest_other_atom_there": "V at 2.86 Å", "nearest_V_there_had_they_not_moved": "1.84 to 2.50 Å", "nearest_V_when_it_is_on_its_lattice_site": "4 at 2.45 to 2.49 Å"}, "size_correction_in_the_barrier_eV": -0.03, "by_the_learned_potential_alone": {"barrier_eV": 1.18, "energies_along_the_limiting_hop_without_size_correction_eV": [0.0, 0.04, 0.02, 0.02, 0.01, 0.66, 0.94, 1.2, 0.83, 0.19, 0.02], "limiting_hop_bows_by_Å": 0.4}}, "structure": {"cell": {"a": 11.394, "b": 6.846, "c": 8.06, "beta": 134.03}, "sites": [["V", "2a", 0, 0, 0], ["V", "4h", 0, 0.2804, 0.5], ["V", "4i", 0.2776, 0, 0.0348], ["S", "4i", 0.0143, 0, 0.3187], ["S", "4i", 0.4437, 0, 0.6578], ["S", "8j", 0.2101, 0.2457, 0.1675]], "relaxed_in": "r²SCAN", "starting_structure": "a calculated one from the Materials Project"}, "ground_state": {"method": "r²SCAN", "program": "dft", "energy_above_hull_meV_per_atom": 0, "magnetic_order": "antiferromagnetic"}, "notes_on_the_results": {"notes": ["The supercell has 52 atoms and repeats every 8.2 Å, with the crystal's lattice held. The vacancy is made by removing S²⁻, against a uniform background charge, so no polaron goes with it. The crystal's gap is too narrow to tell whether the vacancy keeps that charge, or passes some of it to the bands.", "As the potential relaxes it, without DFT, the vacancy is lowest at S2. It is 0.05 eV higher at S1 and 0.09 eV higher at S3.", "In the potential, and before any correction for the cell's size, the limiting hop has a resting place on the way, 1.20 eV below the saddle.", "The supercell's net moment is 0.9 μB with the vacancy at rest, and 0.0 at the saddle. Each was started from one pattern of spins, and other states of the spins or orbitals, which weren't searched, could shift the barrier.", "On the potential's vacancy and saddle, r²SCAN found forces of 0.43 eV/Å (rms). Relaxing them in r²SCAN moved atoms by up to 0.31 Å. That took 7 steps for the vacancy and 6 steps for the saddle.", "Of 25 candidate hops, the potential has a finished band for 11. With no correction for the cell's size, it has the limiting hop's top at 1.20 eV. The lowest hops that this calculation left to the potential are one from S1 to S3, of 3.29 Å, with its top at 0.84 eV; one from S2 to S3, of 3.56 Å, at 1.26 eV; one from S3 to S3, of 3.36 Å along b, at 1.33 eV. Those with no finished band include one from S1 to S3, of 3.46 Å, whose roughly relaxed middle lies at 1.94 eV.", "By the potential alone, on structures that it relaxed and with its size corrections, joining hops into one network in the (2 0 −1) plane takes no more than its own easiest path.", "Joining hops into one network in all three directions takes 2.13 eV, by a calculation that rests partly on structures which only the potential relaxed.", "To the potential this lattice is stretched, with a mean tension of 3.0 GPa, which can shift its own values. PET-OMat takes no spins as input, and learned mostly from parallel ones.", "In the supercell the potential has 1.20 eV for the saddle that limits its own easiest path, and on the same structures, with no atom moved, a second potential, MACE-MPA-0, has 1.09 eV.", "The remaining notes are on the crystal's structure and ground state.", "Only estimates put some other structures of this formula higher, so one may still be lower. They rest partly on a stored DFT result in the DFT code's r²SCAN+rVV10, shifted by a fit to the scale of the DFT code's r²SCAN, and partly on a structure that a learned potential relaxed, and DFT didn't.", "In its magnetic order, a distortion strains the crystal by up to 0.9% and shifts atoms by up to 0.07 Å, which is averaged out in the structure that is given.", "Calculated moments can open a gap as narrow as this crystal's in one that is really a metal, as r²SCAN's do in TaSe₂, though a real gap may also be wider."]}, "run_times": {"this_property": ["The learned potential PET-OMat, relaxations and nudged elastic bands for a vacancy's hops, then single points of the smaller cell in MACE-MPA-0 (51 atoms, at least 11 paths, minima and saddles relaxed again with 311 atoms): 8.0 min on 16 vCPUs (AMD EPYC).", "The learned potential PET-OMat, finite-difference Hessian to precondition DFT's steps, 7 runs (51 atoms): 20 to 38 s each on 4 vCPUs (AMD EPYC), summing to 3.4 min.", "r²SCAN single point, 38 runs (51 atoms, 6 k-points, spin-polarised, charged cell): 23 to 53 s each on 16 vCPUs (AMD EPYC), summing to 18 min.", "r²SCAN single point, 28 runs (51 atoms, 6 k-points, spin-polarised, charged cell): 16 to 26 s each on 16 vCPUs (AMD EPYC), summing to 10 min.", "Together these used 9.8 vCPU-hours."]}}